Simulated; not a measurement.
{"formula": "KGdP2O7·2H2O", "space_group": "P2_1/c", "property": "electric field gradients and quadrupole couplings", "method": {"name": "r²SCAN", "program": "dft", "known_error": "In our tests on 74 crystals, none a known magnet or with a U, 83 quadrupole couplings lay typically 10% from the measured ones, but small ones can be far off, and in four salts with nearly degenerate d orbitals Fe's Mössbauer splittings were mostly 1.6 to 3 times too large."}, "notes": ["The gradients are for atoms at rest. Vzz is the tensor's principal value of largest size. A coupling is the size of eQVzz/h, for the isotope's tabulated quadrupole moment Q (Stone, IAEA, INDC(NDS)-0833, 2021). A site's number counts its element's sites in the structure's order.", "Spin–orbit coupling is left out, which can move the gradients at and beside Gd. In our tests it moved some heavy elements' by next to nothing, and Bi's in Bi₂Se₃ by over half.", "The gradient at Gd is less sure than the known error says: in our tests on three metals, Gd's was 0.4 to 1.6 times the measured one.", "The gradients are those of the magnetic state, whose order, uneven filling of the orbitals or slight distortion can give a site a gradient or an asymmetry that the structure's symmetry forbids. Where it makes a site's atoms differ, the largest is given. An NQR line leaves out the hyperfine field of that order, which would split it.", "Our tests had no ²H. Where water or a CH₃, NH₃ or NH₄ group turns, a measured coupling is an average, and can be far smaller.", "The remaining notes are on the crystal's structure and ground state.", "The gap in r²SCAN is typically 20 to 30% too narrow, by our tests.", "r²SCAN can choose the wrong magnetic order, or give one to a crystal that really has none."], "caution": "The crystal's structure or ground state is in some doubt; see the notes after the results.", "structure": {"cell": {"a": 7.76, "b": 10.51, "c": 10.229, "beta": 93.01}, "sites": [["K", "4e", 0.2514, 0.2213, 0.1512], ["Gd", "4e", 0.2518, 0.6187, 0.3316], ["H", "4e", 0.1566, 0.6052, 0.0423], ["H", "4e", 0.291, 0.0076, 0.5441], ["H", "4e", 0.4219, 0.0776, 0.368], ["H", "4e", 0.4629, 0.192, 0.4577], ["P", "4e", 0.0316, 0.654, 0.6236], ["P", "4e", 0.3921, 0.6045, 0.6668], ["O", "4e", 0.0414, 0.7357, 0.2187], ["O", "4e", 0.0609, 0.6958, 0.4842], ["O", "4e", 0.1306, 0.0758, 0.8652], ["O", "4e", 0.1912, 0.5587, 0.666], ["O", "4e", 0.2259, 0.5497, 0.0991], ["O", "4e", 0.3772, 0.1252, 0.441], ["O", "4e", 0.4147, 0.7123, 0.765], ["O", "4e", 0.4253, 0.6461, 0.528], ["O", "4e", 0.4894, 0.014, 0.2122]], "relaxed_in": "r²SCAN", "starting_structure": "a calculated one from the Materials Project"}, "values": {"sites": {"K": {"Vzz_1e21_V_per_m2": -2.76, "asymmetry": 0.29, "Vzz_axis": "at 37° to its shortest bond (to O)", "isotope": "39K", "quadrupole_coupling_size_MHz": 4.02, "highest_NQR_line_MHz": 2.04}, "Gd": {"Vzz_1e21_V_per_m2": 7.49, "asymmetry": 0.33, "isotope": "155Gd", "quadrupole_coupling_size_MHz": 230, "highest_NQR_line_MHz": 117}, "H1": {"Vzz_1e21_V_per_m2": 4.13, "asymmetry": 0.12, "isotope": "2H", "quadrupole_coupling_size_MHz": 0.285, "highest_NQR_line_MHz": 0.222}, "H2": {"Vzz_1e21_V_per_m2": 3.3, "asymmetry": 0.15, "isotope": "2H", "quadrupole_coupling_size_MHz": 0.228, "highest_NQR_line_MHz": 0.18}, "H3": {"Vzz_1e21_V_per_m2": 3.52, "asymmetry": 0.13, "isotope": "2H", "quadrupole_coupling_size_MHz": 0.244, "highest_NQR_line_MHz": 0.19}, "H4": {"Vzz_1e21_V_per_m2": 3.65, "asymmetry": 0.15, "isotope": "2H", "quadrupole_coupling_size_MHz": 0.252, "highest_NQR_line_MHz": 0.198}, "P1": {"Vzz_1e21_V_per_m2": 6.14, "asymmetry": 0.01}, "P2": {"Vzz_1e21_V_per_m2": 5.93, "asymmetry": 0.04}, "O1": {"Vzz_1e21_V_per_m2": 8.48, "asymmetry": 0.28, "isotope": "17O", "quadrupole_coupling_size_MHz": 5.25, "highest_NQR_line_MHz": 1.55}, "O2": {"Vzz_1e21_V_per_m2": 8.0, "asymmetry": 0.15, "isotope": "17O", "quadrupole_coupling_size_MHz": 4.95, "highest_NQR_line_MHz": 1.48}, "O3": {"Vzz_1e21_V_per_m2": 8.46, "asymmetry": 0.2, "isotope": "17O", "quadrupole_coupling_size_MHz": 5.24, "highest_NQR_line_MHz": 1.56}, "O4": {"Vzz_1e21_V_per_m2": 11.8, "asymmetry": 0.69, "isotope": "17O", "quadrupole_coupling_size_MHz": 7.3, "highest_NQR_line_MHz": 2.03}, "O5": {"Vzz_1e21_V_per_m2": -14.6, "asymmetry": 0.76, "isotope": "17O", "quadrupole_coupling_size_MHz": 9.06, "highest_NQR_line_MHz": 2.5}, "O6": {"Vzz_1e21_V_per_m2": -14.0, "asymmetry": 0.77, "isotope": "17O", "quadrupole_coupling_size_MHz": 8.66, "highest_NQR_line_MHz": 2.38}, "O7": {"Vzz_1e21_V_per_m2": 8.32, "asymmetry": 0.17, "isotope": "17O", "quadrupole_coupling_size_MHz": 5.15, "highest_NQR_line_MHz": 1.54}, "O8": {"Vzz_1e21_V_per_m2": 8.49, "asymmetry": 0.29, "isotope": "17O", "quadrupole_coupling_size_MHz": 5.25, "highest_NQR_line_MHz": 1.55}, "O9": {"Vzz_1e21_V_per_m2": 8.41, "asymmetry": 0.3, "isotope": "17O", "quadrupole_coupling_size_MHz": 5.21, "highest_NQR_line_MHz": 1.54}}}, "ground_state": {"method": "r²SCAN", "program": "dft", "energy_above_hull_meV_per_atom": 21, "magnetic_order": "ferromagnetic", "kind_of_order_is_decided_in_this_method": false}, "notes_on_the_results": {"notes": ["The remaining notes are on the crystal's structure and ground state.", "Learned potentials relaxed some other structures of this formula and put them higher, and DFT didn't calculate them, so one may still be lower.", "The magnetic order is undecided, since the lowest states are too close to rank with confidence."]}, "run_times": {"this_property": ["r²SCAN single point with electric field gradients (68 atoms, 54 k-points, spin-polarised): 2.3 min on 16 vCPUs (AMD EPYC)."]}}